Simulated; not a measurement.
{"reaction": "SiCl3(NEtMe) → SiCl3(NHMe) + C2H4", "what": "Loss of an alkene from NEtMe in trichloro(ethylmethylamino)silane, in the gas", "ligands": {"NEtMe": "ethylmethylamido", "NHMe": "methylamido"}, "about": "Each species is calculated as one uncharged molecule in vacuum, in its lowest form found, whatever its form in a real solid, liquid or vapour. Molecules are chosen to fill series, and some have never been made.", "series": ["Loss of an alkene from NEtMe in MCl3(NEtMe), in the gas", "Loss of an alkene from X in SiCl3X, in the gas", "Loss of an alkene from NEtMe in Si(NEtMe)Z3, in the gas"], "method": {"program": "The DFT code, in Gaussian basis sets, with all electrons and scalar relativity (X2C).", "structures": "Shapes, conformers and spins were searched with the learned potential OrbMol-v2. The lowest few of each spin were then relaxed in PBE0-D3(BJ), which also gave the harmonic vibrations. That used x2c-TZVPPall on C and H, and the energies' basis on other atoms.", "energies": "Single points on those structures, each with a search for lower electronic states, in x2c-TZVPPall (quadruple zeta from K on) with added diffuse functions, and with no counterpoise correction. Open shells are unrestricted, and so is a singlet where that lowers it. Each species has the spin that is lowest in ωB97M-V, which is the main method. ωB97M(2) is a double hybrid.", "CCSD(T)": "On restricted Hartree–Fock orbitals, in x2c-TZVPPall, plus MP2's change on going to x2c-QZVPPall with added diffuse functions. Hf to Hg instead have cc-pwCVTZ-PP and cc-pwCVQZ-PP, with core potentials. The valence is correlated, with any shells just under it, and the rest is frozen. It isn't extrapolated to a complete basis.", "thermal_terms": "An ideal gas at 1 bar, of rigid rotors with PBE0-D3(BJ)'s unscaled harmonic vibrations. The entropy of modes under about 100 cm⁻¹ is damped by Grimme's formula. Only one conformer counts, so entropies and free energies of floppy molecules are rough. All the methods share these terms, and the spin–orbit shift.", "charges_and_bond_orders": "Intrinsic charges and spin populations come from the DFT code's own form of intrinsic atomic orbitals, and bond orders are Wiberg–Mayer indices in similar orbitals.", "spin_orbit_coupling": "Only degenerate radicals' first-order lowering is counted, from their PBE0 orbitals, or for a free atom from the DFT code's built-in PBE atom."}, "check_against_measurements": "This kind of step is unchecked, as the check had no such case. On 16 measured enthalpies of reductive elimination (of H2, CH4, SiH4 or a halogen, mostly from groups 13 and 14), ωB97M-V is off by a mean of 11 kJ/mol (3.7%), and passes the marks that were set beforehand.", "check_of_the_search": "Of 139 random reactions that were searched again, with 2.5 times the effort and other random starts, 0 of 263 species and 2 of 32 saddles came out over 4 kJ/mol lower. The largest fall in a barrier was 41 kJ/mol (13%). The reaction enthalpies moved by a mean of 0.1 kJ/mol (0.04%). That leaves out 1 whose repeat hadn't ended.", "products_less_reactants": {"enthalpy_at_298_K_kJ_per_mol": {"ωB97M-V": 77.0, "PBE0-D3(BJ)": 90.5, "r²SCAN-D4": 80.4, "ωB97M(2)": 79.6, "CCSD(T)": 74.3}, "agreement": "The 5 values agree on its sign. They span 16 kJ/mol, or 21% of ωB97M-V's.", "its_parts_kJ_per_mol": {"ωB97M-V electronic energy": 88.2, "spin–orbit shift": 0.0, "PBE0-D3(BJ) zero-point energy": -14.9, "heating to 298 K": 3.7}, "PBE0-D3(BJ)_entropy_at_298_K_J_per_mol_K": 164, "ωB97M-V_Gibbs_energy_at_1_bar_kJ_per_mol": {"298 K": 28, "500 K": -6, "700 K": -40}, "D3(BJ)_dispersion's_part_of_PBE0's_value_kJ_per_mol": 14.4}, "barrier": {"path": "One step, in the reactant's spin, in which a hydrogen moves from the alkyl group's second carbon to the ligand's donor atom, whose bond to that group breaks. No other mechanism was searched, and one may be faster.", "search": "It's the lowest found in 16 tries with the learned potential OrbMol-v2, refined in PBE0-D3(BJ). It was followed downhill to both sides in PBE0-D3(BJ) too.", "check_against_measurements": "This kind of step is unchecked, as the check had no such case. A check on 9 measured activation energies (of β-hydride elimination from alkyls of B, Al and Ga, and of the decay of SiH4, Si2H6 and GeH4) missed its marks, as only 5 gave a saddle in PBE0. With ωB97M-V added for such saddles, 9 of the same cases give one, and ωB97M-V is off by a mean of 10 kJ/mol (6.3%), and most on Si2H6, whose saddle lies under its products. Its changes between like molecules are 83% off, and too few are clear for a verdict.", "from_the_separate_reactants_to_the_saddle_without_tunnelling": {"enthalpy_at_298_K_kJ_per_mol": {"ωB97M-V": 305.9, "PBE0-D3(BJ)": 297.0, "r²SCAN-D4": 278.6, "ωB97M(2)": 307.2, "CCSD(T)": 305.4}, "agreement": "The 5 values agree on its sign. They span 29 kJ/mol, or 9% of ωB97M-V's.", "its_parts_kJ_per_mol": {"ωB97M-V electronic energy": 328.7, "spin–orbit shift": 0.0, "PBE0-D3(BJ) zero-point energy": -23.2, "heating to 298 K": 0.5}, "PBE0-D3(BJ)_entropy_at_298_K_J_per_mol_K": 1, "ωB97M-V_Gibbs_energy_at_1_bar_kJ_per_mol": {"298 K": 306, "500 K": 305, "700 K": 304}, "D3(BJ)_dispersion's_part_of_PBE0's_value_kJ_per_mol": -0.3}, "saddle_in_PBE0-D3(BJ)": {"imaginary_wavenumber_cm⁻¹": 2075, "breaking": [{"bond": "C–H", "length_Å": 1.411, "order": 0.39}, {"bond": "N–C", "length_Å": 1.987, "order": 0.49}], "forming": [{"bond": "N–H", "length_Å": 1.338, "order": 0.39}], "moving_hydrogen's_intrinsic_charge_e": 0.31, "centre's_intrinsic_charge_e": 1.22, "atoms_Å": "Si 0.000 0.000 0.000; Cl 1.145 -1.278 1.104; Cl -0.648 1.490 1.241; Cl 1.176 0.842 -1.433; C -1.769 -0.794 -3.252; C -2.171 0.159 -2.293; N -1.290 -0.780 -0.780; C -2.253 -1.546 -0.011; H -2.499 -1.512 -3.603; H -1.185 -1.219 -2.039; H -0.985 -0.522 -3.947; H -1.663 1.113 -2.211; H -3.162 0.136 -1.855; H -2.815 -0.920 0.688; H -1.774 -2.344 0.563; H -2.964 -2.016 -0.701"}}, "rates": {"method": "Transition-state theory for this one path, with no tunnelling or recrossing. It's capped where the step or its reverse would outrun the collisions of hard spheres 5 Å across. It's the forward rate alone, in the high-pressure limit, so a small molecule at a reactor's pressure can be far slower, and a surface far faster. The rates aren't checked against measurements, and an error of 10 kJ/mol changes one 8-fold at 300 °C. The methods share their entropies, whose error can be tenfold too, and isn't in the spread.", "200 °C": {"log10_of_the_rate_per_s": {"ωB97M-V": -20.7, "PBE0-D3(BJ)": -19.7, "r²SCAN-D4": -17.7, "ωB97M(2)": -20.8, "CCSD(T)": -20.6}, "spread_across_methods_in_powers_of_ten": 3.2, "in_ωB97M-V": {"set_by": "the saddle", "ΔH_kJ_per_mol": 307, "log10_of_the_prefactor_of_exp(−ΔH/RT)_per_s": 13.2}}, "300 °C": {"log10_of_the_rate_per_s": {"ωB97M-V": -14.7, "PBE0-D3(BJ)": -13.9, "r²SCAN-D4": -12.2, "ωB97M(2)": -14.8, "CCSD(T)": -14.6}, "spread_across_methods_in_powers_of_ten": 2.6, "in_ωB97M-V": {"set_by": "the saddle", "ΔH_kJ_per_mol": 307, "log10_of_the_prefactor_of_exp(−ΔH/RT)_per_s": 13.3}}, "400 °C": {"log10_of_the_rate_per_s": {"ωB97M-V": -10.4, "PBE0-D3(BJ)": -9.7, "r²SCAN-D4": -8.3, "ωB97M(2)": -10.5, "CCSD(T)": -10.4}, "spread_across_methods_in_powers_of_ten": 2.2, "in_ωB97M-V": {"set_by": "the saddle", "ΔH_kJ_per_mol": 308, "log10_of_the_prefactor_of_exp(−ΔH/RT)_per_s": 13.5}}}, "species": [{"species": "SiCl3(NEtMe)", "name": "trichloro(ethylmethylamino)silane", "formula": "C3H8Cl3NSi", "spin": "singlet", "starts_relaxed": {"by the learned potential": 24, "by DFT, until clearly higher": 2}, "in_PBE0-D3(BJ)": {"bonds_to_the_centre": [{"ligand": "Cl", "count": 2, "distances_Å": {"Si–Cl": 2.049}, "bond_order": 0.85, "relaxed_force_constant_N_per_m": 269, "ligand's_intrinsic_charge_e": -0.33}, {"ligand": "Cl", "count": 1, "distances_Å": {"Si–Cl": 2.034}, "bond_order": 0.89, "relaxed_force_constant_N_per_m": 291, "ligand's_intrinsic_charge_e": -0.3}, {"ligand": "NEtMe", "count": 1, "distances_Å": {"Si–N": 1.684}, "bond_order": 0.89, "relaxed_force_constant_N_per_m": 468, "ligand's_intrinsic_charge_e": -0.29}], "angles_degrees": {"Cl–Si–Cl": [106, 107, 109], "Cl–Si–N": [110, 114]}, "centre's_charge_e": {"intrinsic": 1.23, "Bader": 3.01}, "dipole_moment_D": 2.71, "highest_filled_level_eV": -7.15, "orbital_gap_eV": 6.84, "zero_point_energy_kJ_per_mol": 307.8, "entropy_at_298_K_J_per_mol_K": 444, "strongest_harmonic_infrared_bands_[cm⁻¹,km/mol]": [[582, 183], [618, 173], [1049, 128], [1216, 85], [3132, 64]], "atoms_Å": "Si 0.000 0.000 0.000; Cl 1.257 -1.578 -0.360; Cl 0.189 0.416 1.987; Cl 0.678 1.580 -1.086; C -2.085 -1.038 -2.727; C -2.223 0.031 -1.657; N -1.610 -0.313 -0.383; C -2.340 -1.295 0.397; H -1.034 -1.216 -2.963; H -2.592 -0.725 -3.642; H -2.525 -1.985 -2.412; H -1.786 0.965 -2.012; H -3.282 0.237 -1.464; H -3.362 -0.945 0.569; H -1.870 -1.437 1.370; H -2.386 -2.271 -0.098"}}, {"species": "SiCl3(NHMe)", "name": "trichloro(methylamino)silane", "formula": "CH4Cl3NSi", "spin": "singlet", "starts_relaxed": {"by the learned potential": 16, "by DFT, until clearly higher": 1}, "in_PBE0-D3(BJ)": {"bonds_to_the_centre": [{"ligand": "Cl", "count": 2, "distances_Å": {"Si–Cl": 2.045}, "bond_order": 0.86, "relaxed_force_constant_N_per_m": 275, "ligand's_intrinsic_charge_e": -0.32}, {"ligand": "Cl", "count": 1, "distances_Å": {"Si–Cl": 2.032}, "bond_order": 0.9, "relaxed_force_constant_N_per_m": 296, "ligand's_intrinsic_charge_e": -0.3}, {"ligand": "NHMe", "count": 1, "distances_Å": {"Si–N": 1.68}, "bond_order": 0.9, "relaxed_force_constant_N_per_m": 470, "ligand's_intrinsic_charge_e": -0.31}], "angles_degrees": {"Cl–Si–Cl": [106, 108, 111], "Cl–Si–N": [108, 110, 114]}, "centre's_charge_e": {"intrinsic": 1.25, "Bader": 3.02}, "dipole_moment_D": 2.57, "highest_filled_level_eV": -7.68, "orbital_gap_eV": 7.25, "zero_point_energy_kJ_per_mol": 158.7, "entropy_at_298_K_J_per_mol_K": 389, "strongest_harmonic_infrared_bands_[cm⁻¹,km/mol]": [[588, 208], [620, 181], [837, 97], [1158, 111], [1407, 64]], "atoms_Å": "Si 0.000 0.000 0.000; Cl -1.607 -0.915 0.872; Cl -0.312 2.008 0.032; Cl 1.610 -0.493 1.145; C 0.559 -1.797 -2.038; N 0.262 -0.448 -1.597; H 1.093 -2.330 -1.250; H 1.210 -1.777 -2.913; H -0.340 -2.370 -2.282; H -0.080 0.172 -2.313"}}, {"species": "C2H4", "name": "ethylene", "formula": "C2H4", "smiles": "C=C", "spin": "singlet"}], "run_times": ["search over shapes, conformers and spins, with the learned potential OrbMol-v2, 3 runs (6 to 16 atoms): 14 to 76 s each on 4 vCPUs (AMD EPYC).", "PBE0-D3(BJ) relaxations and vibrations, in the DFT code (16 atoms): 299 s on 8 vCPUs (AMD EPYC).", "single points in four functionals, with PBE0's charges and bond orders, in the DFT code, 2 runs (16 atoms): 127 to 129 s each on 8 vCPUs (AMD EPYC, Intel Xeon).", "PBE0-D3(BJ) relaxations and vibrations, in the DFT code, 2 runs (6 to 10 atoms): 10 to 140 s each on 4 vCPUs (AMD EPYC).", "single points in four functionals, with PBE0's charges and bond orders, in the DFT code, 2 runs (6 to 10 atoms): 17 to 90 s each on 4 vCPUs (AMD EPYC).", "CCSD(T) in a triple-zeta basis, and MP2 in a quadruple-zeta one, in the DFT code, 3 runs (10 to 16 atoms): 48 to 317 s each on 16 vCPUs (AMD EPYC).", "CCSD(T) in a triple-zeta basis, and MP2 in a quadruple-zeta one, in the DFT code (6 atoms): 5 s on 4 vCPUs (AMD EPYC).", "search for the saddle point, with the learned potential OrbMol-v2 (16 atoms): 168 s on 4 vCPUs (AMD EPYC).", "PBE0-D3(BJ) saddle search and vibrations, in the DFT code (16 atoms): 508 s on 8 vCPUs (AMD EPYC)."]}